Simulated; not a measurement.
{"formula": "KCaBr3", "space_group": "Pnma", "property": "electric field gradients and quadrupole couplings", "method": {"name": "r²SCAN+rVV10", "program": "dft", "known_error": "In our tests on 74 crystals, 83 quadrupole couplings of various elements lay typically 10% from the measured ones, and within 25% four times in five, though small ones can be far off."}, "notes": ["The gradients are for atoms at rest. Vzz is the tensor's principal value of largest size. A coupling is the size of eQVzz/h, for the isotope's tabulated quadrupole moment Q (Stone, IAEA, INDC(NDS)-0833, 2021). A site's number counts its element's sites in the structure's order.", "The remaining notes are on the crystal's structure and ground state.", "The gap of a halide in r²SCAN+rVV10 is typically 25 to 35% too narrow, by our tests."], "structure": {"cell": {"a": 8.004, "b": 10.889, "c": 7.442}, "sites": [["K", "4c", 0.086, 0.25, 0.4676], ["Ca", "4a", 0, 0, 0], ["Br", "4c", 0.4703, 0.25, 0.6145], ["Br", "8d", 0.1927, 0.5562, 0.6842]], "relaxed_in": "r²SCAN+rVV10", "starting_structure": "a calculated one from the Materials Cloud three-dimensional crystals database, as copied in the data set Massive Atomic Diversity"}, "values": {"sites": {"K": {"Vzz_1e21_V_per_m2": -0.75, "asymmetry": 0.47, "isotope": "39K", "quadrupole_coupling_size_MHz": 1.1, "highest_NQR_line_MHz": 0.567}, "Ca": {"Vzz_1e21_V_per_m2": 0.34, "asymmetry": 0.21, "isotope": "43Ca", "quadrupole_coupling_size_MHz": 0.338, "highest_NQR_line_MHz": 0.072}, "Br1": {"Vzz_1e21_V_per_m2": 7.97, "asymmetry": 0.51, "Vzz_axis": "along b", "isotope": "79Br", "quadrupole_coupling_size_MHz": 59.5, "highest_NQR_line_MHz": 31.0}, "Br2": {"Vzz_1e21_V_per_m2": 8.18, "asymmetry": 0.17, "Vzz_axis": "at 24° to its shortest bond (to Ca)", "isotope": "79Br", "quadrupole_coupling_size_MHz": 61.1, "highest_NQR_line_MHz": 30.7}}}, "ground_state": {"method": "r²SCAN+rVV10", "program": "dft", "energy_above_hull_meV_per_atom": 9, "magnetic_order": "none"}, "notes_on_the_results": {"notes": ["By Löwdin's projections, Br1's p orbital along the axis of Vzz holds 1.81 electrons, and the two across it 1.90 each on average; Br2's p orbital along the axis of Vzz holds 1.81 electrons, and the two across it 1.90 each on average. These counts move charge from anions to cations, so they compare only between sites with like neighbours, and to about 0.03 electron. In our tests an imbalance of under 0.2 electron followed the gradient poorly.", "The remaining notes are on the crystal's structure and ground state.", "The crystal lies 9 meV per atom above another structure of this formula, one from the Materials Project in space group Cmcm."]}, "run_times": {"this_property": ["r²SCAN+rVV10 single point with electric field gradients (20 atoms, 72 k-points): 15 s on 16 vCPUs (AMD EPYC).", "r²SCAN+rVV10 single point (20 atoms, 72 k-points): 16 s on 16 vCPUs (AMD EPYC).", "Together these used 8.3 vCPU-minutes."]}}